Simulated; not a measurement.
{"fragment": "CH3C(C)NH", "formula": "C3H4N", "face": "Rh(111)", "about": "Part of a network of reactions for the thermal atomic layer deposition of Rh on itself. The slab was cut from the crystal at rev-vdW-DF2's lattice (a = 3.811 Å), and is 6.6 Å thick, with its lowest 50% of atoms held. In rev-vdW-DF2's tests of this slab with Cl, CO and an adatom, a finer k-mesh than the energies' moved an energy of adsorption by up to 0.01 eV (0.6%), a wider cell (where the site was the same) by 0.04 eV (2.1%), and more held layers by 0.06 eV (3.0%), where the percentages are of those energies' mean size. The clean slab has no moment in rev-vdW-DF2, but r²SCAN+rVV10 has a magnetic state that is 3 meV an atom lower, which isn't used.", "method": "Plane-wave PAW DFT. rev-vdW-DF2 made the structures and vibrations, from starts that learned potentials proposed, and r²SCAN+rVV10, optB88-vdW and RPBE are single points on those structures. optB88-vdW is close kin to rev-vdW-DF2, so their agreement shows little, and RPBE has no dispersion, so it binds large fragments too weakly. A star marks what is adsorbed. Each fragment is alone in its cell on a clean face, where a film that grows is crowded and rough. Energies are electronic, with no zero-point energy unless they say so. The slab is Rh64, with its lowest 32 atoms held, in a cell of 1.01 nm² by 25 Å, with a dipole correction. Its k-mesh is 2×2 shifted for structures and 3×3 shifted for energies, which are extrapolated from a Gaussian smearing of 0.2 eV. Each energy had a search for lower electronic states. rev-vdW-DF2's also tested for a magnet, and the other methods have spin only where it found one. Free molecules and solids were relaxed in rev-vdW-DF2 too, in cells and meshes of their own, and each method has one cutoff for them and the slab. Atoms count as bonded within 1.22 times the sum of their covalent radii plus 0.1 Å, and hollows of different stacking aren't told apart. Wavenumbers are with the slab held still, so by the reduced mass the stretch of a bond to one of its atoms is too low, by up to about half where that atom is much the lighter.", "search": "The learned potential PET-MAD relaxed 112 starts, which were made by docking it at random sites. It then tried 64 changes to the lowest. Another learned potential relaxed 144 more starts. DFT relaxed 5 of the proposed structures.", "known_errors": ["Against 9 binding energies of H, O and small molecules on Ru, Rh and Ir, derived from measurements, the mean absolute error was 0.33 eV (29% of the mean size) in rev-vdW-DF2, 0.49 (43%) in r²SCAN+rVV10, 0.33 (29%) in optB88-vdW and 0.29 (25%) in RPBE. In rev-vdW-DF2, all of them were too strong. RPBE's error is mostly that of NH₃ and two alkanes, which it binds too weakly or not at all. In rev-vdW-DF2, 7 differences between them of over 0.2 eV (0.61 on average) were 25% off, and 100% had the right sign. So rev-vdW-DF2 missed our pass mark (0.2 eV and 25%, with differences under 50% off and 85% right in sign). Trends between faces are barely tested. No measured case had a halogen, a precursor or a large ligand, or was on Mo or a compound.", "A random 75 early fragments were searched again, about three times as hard and from another seed. In rev-vdW-DF2 that found a state over 0.1 eV lower (3% of a mean formation energy) in 6 of them, by at most 0.8 eV. The larger ones among them had had about 50 to 65 starts on PET-MAD, where later ones have 112."], "formation_energy_eV": {"reaction": "3 CH4(g) + NH3(g) → CH3C(C)NH* + 5.5 H2(g)", "rev-vdW-DF2": 2.69, "r²SCAN+rVV10": 2.99, "optB88-vdW": 2.7, "RPBE": 4.02, "range": "1.33 eV, 43% of their mean size (0.30 eV without RPBE)", "signs": "agree"}, "in_rev-vdW-DF2": {"bonded": "C to 3 Rh; N to 1 Rh", "bonds_to_the_slab_Å": {"C1–Rh(s)": [1.97, 1.98, 2.01], "N7–Rh(s)": [2.05]}, "own_bonds_Å": {"C1–C2": 1.46, "C2–C3": 1.49, "C3–H4": 1.1, "C3–H5": 1.1, "C3–H6": 1.1, "C2–N7": 1.32, "N7–H8": 1.02}, "bader_charge_e": -0.34, "bader_charges_e": {"C1": -0.37, "C2": 0.58, "C3": 0.03, "H4": 0.05, "H5": 0.01, "H6": 0.05, "N7": -1.05, "H8": 0.38}, "work_function_eV": {"clean": 5.43, "with_it": 4.33}, "d_band_centre_of_the_bonded_atoms_when_clean_eV": -1.77, "largest_move_of_a_slab_atom_Å": 0.21, "wavenumbers_cm-1": "16 114 154 185 287 302 401 534 572 634 643 897 967 1001 1128 1308 1350 1400 1408 1452 2943 3003 3029 3395", "poses_and_their_eV_above_it_on_the_structures_mesh": [["C to 3 Rh; N to 1 Rh", 0.0], ["C to 3 Rh; C to 1 Rh; N to 1 Rh", 0.01], ["C to 3 Rh; C to 1 Rh; N to 2 Rh", 0.19]], "structure_Å": "C1 0.00 0.00 1.20; C2 0.74 0.47 2.37; C3 0.22 0.22 3.76; H4 0.11 -0.86 3.92; H5 0.89 0.64 4.52; H6 -0.78 0.67 3.86; N7 1.86 1.12 2.12; H8 2.38 1.45 2.94; Rh(s) -0.20 1.55 -0.01; Rh(s) 1.25 -0.93 -0.01; Rh(s) -1.50 -0.85 0.18; Rh(s) 2.53 1.47 0.21"}, "run_times": ["a search for a fragment's poses with the learned potential PET-MAD (72 atoms): 421 s on 16 vCPUs (Intel Xeon).", "relaxations with a learned potential, and not DFT (72 atoms): 18 s on one shared H100.", "rev-vdW-DF2 relaxation of a slab, 6 runs (64 to 72 atoms): 27 to 279 s each on 16 vCPUs (AMD EPYC).", "rev-vdW-DF2 single point on a slab, with a search for lower electronic states, 4 runs (64 to 72 atoms): 18 to 382 s each on 16 vCPUs (AMD EPYC).", "r²SCAN+rVV10 single point on a slab, with a search for lower electronic states, 2 runs (64 to 72 atoms): 101 to 273 s each on 16 vCPUs (AMD EPYC).", "optB88-vdW single point on a slab, with a search for lower electronic states, 2 runs (64 to 72 atoms): 40 to 71 s each on 16 vCPUs (AMD EPYC).", "RPBE single point on a slab, with a search for lower electronic states, 2 runs (64 to 72 atoms): 29 to 63 s each on 16 vCPUs (AMD EPYC).", "rev-vdW-DF2 force constants of an adsorbate by finite differences in the DFT code, 2 runs (72 atoms): 419 to 450 s each on 16 vCPUs (AMD EPYC)."]}